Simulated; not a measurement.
{"series": "C on Si's site in different crystals", "what_changes": "the host, in order of its band gap", "about": "These values are gathered from the members' own records, and the series may have further members that aren't given here. A pair of members is compared in the methods that have both. The methods disagree on it if two put it in opposite orders, each by more than any stated margin, and it's otherwise too close to tell if one is within that margin. Signs are counted likewise. A percentage is null where the mean size is within the margin. Agreement between methods doesn't show that they're right.", "quantities": [{"quantity": "the donor level, at which it stops being positive, in eV below the conduction-band bottom", "methods_and_checks": ["Each member is one guest atom in a supercell at one k-point, corrected for the cell's size, and usually by a larger cell in r²SCAN, which in narrow gaps has four. With VASP its structures were searched for in PBEsol and relaxed in r²SCAN, with rVV10 where that is named. The hybrids HSE06 and DD-RSH-CAM, in our DFT code, start mainly from those and from each other's, and r²SCAN's levels are set against HSE06's band edges, so the three aren't independent. Spin–orbit coupling is left out. Where an element has several sites, members may be on different ones. A value that isn't settled is left out, and the members' own records have further doubts. On 104 measured levels r²SCAN was 14% of the gap off on average, which passed our mark. It missed on 3d metals on a site and in Ge. On 105 measured levels HSE06 was 13% of the gap off on average, which passed our mark. It missed on 3d metals on a site, on interstitials and in Ge. On 98 measured levels DD-RSH-CAM was 16% of the gap off on average, which passed our mark. It missed on 3d metals on a site, on interstitials, in Ge, on single acceptors, on interstitial hydrogen and on 3d metals. The tests of the method as it's run here weren't blind: the calculation, and our rules for which values count, were refined after results on those cases had been seen, though nothing was fitted to them. In earlier blind tests against measurement, all three passed our mark on hydrogen and missed it on single donors, and r²SCAN passed it on 3d metals and missed it on single acceptors. A level in the gap is never negative, so the tally of signs says nothing here."], "members": [{"member": "RuSi (P2_13)", "note": "None was found in each method."}, {"member": "GeSi3 (P-4m2)", "note": "None was found in each method."}, {"member": "GeSi (F-43m)", "note": "None was found in each method."}, {"member": "Si (Fd-3m)", "note": "None was found in each method."}, {"member": "Si3N4 (P6_3/m)", "note": "It rests on a trapped carrier's orbital in r²SCAN. It was also given starting structures that our other runs suggested, which other members may have lacked.", "r²SCAN": 4.96, "HSE06": 5.33, "DD-RSH-CAM": 5.52}, {"member": "ZrSiO4 (I4_1/amd)", "note": "It rests on a trapped carrier's orbital in r²SCAN.", "r²SCAN": 5.12, "HSE06": 5.14, "DD-RSH-CAM": 5.16}, {"member": "Si3N4 (P31c)", "note": "It rests on a trapped carrier's orbital in r²SCAN.", "r²SCAN": 5.39, "HSE06": 5.83, "DD-RSH-CAM": 6.11}, {"member": "Si2ON2 (Cmc2_1)", "note": "None is counted, though there may be one, in r²SCAN. It isn't settled in HSE06 and DD-RSH-CAM."}, {"member": "HfSiO4 (I4_1/amd)", "note": "None is counted, though there may be one, in r²SCAN. It isn't settled in HSE06 and DD-RSH-CAM."}, {"member": "SiO2 (P3_221)", "note": "It rests on a trapped carrier's orbital in r²SCAN.", "r²SCAN": 5.78, "HSE06": 6.94, "DD-RSH-CAM": 7.79}], "agreement": {"margin": 0.05, "all methods": {"on_each_member's_sign": {"agree": 4, "disagree": 0}, "on_each_pair's_order": {"agree": 5, "disagree": 1}}, "HSE06 against r²SCAN": {"on_each_member's_sign": {"agree": 4, "disagree": 0}, "on_each_pair's_order": {"agree": 5, "disagree": 1}, "mean_difference": 0.498, "mean_absolute_difference_as_percent_of_the_mean_size": 9.4, "mean_absolute_difference_in_changes_between_members_as_percent_of_their_mean_size": 127.8}, "DD-RSH-CAM against r²SCAN": {"on_each_member's_sign": {"agree": 4, "disagree": 0}, "on_each_pair's_order": {"agree": 5, "disagree": 1}, "mean_difference": 0.833, "mean_absolute_difference_as_percent_of_the_mean_size": 15.7, "mean_absolute_difference_in_changes_between_members_as_percent_of_their_mean_size": 222.3}}}, {"quantity": "the acceptor level, at which it turns negative, in eV above the valence-band top", "methods_and_checks": ["Each member is one guest atom in a supercell at one k-point, corrected for the cell's size, and usually by a larger cell in r²SCAN, which in narrow gaps has four. With VASP its structures were searched for in PBEsol and relaxed in r²SCAN, with rVV10 where that is named. The hybrids HSE06 and DD-RSH-CAM, in our DFT code, start mainly from those and from each other's, and r²SCAN's levels are set against HSE06's band edges, so the three aren't independent. Spin–orbit coupling is left out. Where an element has several sites, members may be on different ones. A value that isn't settled is left out, and the members' own records have further doubts. On 104 measured levels r²SCAN was 14% of the gap off on average, which passed our mark. It missed on 3d metals on a site and in Ge. On 105 measured levels HSE06 was 13% of the gap off on average, which passed our mark. It missed on 3d metals on a site, on interstitials and in Ge. On 98 measured levels DD-RSH-CAM was 16% of the gap off on average, which passed our mark. It missed on 3d metals on a site, on interstitials, in Ge, on single acceptors, on interstitial hydrogen and on 3d metals. The tests of the method as it's run here weren't blind: the calculation, and our rules for which values count, were refined after results on those cases had been seen, though nothing was fitted to them. In earlier blind tests against measurement, all three passed our mark on hydrogen and missed it on single donors, and r²SCAN passed it on 3d metals and missed it on single acceptors. A level in the gap is never negative, so the tally of signs says nothing here."], "members": [{"member": "RuSi (P2_13)", "note": "None was found in each method."}, {"member": "GeSi3 (P-4m2)", "note": "None was found in each method."}, {"member": "GeSi (F-43m)", "note": "None was found in each method."}, {"member": "Si (Fd-3m)", "note": "None was found in each method."}, {"member": "Si3N4 (P6_3/m)", "note": "It is (0/−2) in HSE06. It was also given starting structures that our other runs suggested, which other members may have lacked.", "r²SCAN": 4.23, "HSE06": 4.25, "DD-RSH-CAM": 4.86}, {"member": "ZrSiO4 (I4_1/amd)", "note": "It is (0/−2) in each method.", "r²SCAN": 5.42, "HSE06": 5.47, "DD-RSH-CAM": 6.53}, {"member": "Si3N4 (P31c)", "r²SCAN": 4.4, "HSE06": 4.44, "DD-RSH-CAM": 4.94}, {"member": "Si2ON2 (Cmc2_1)", "note": "It is (0/−2) in each method.", "r²SCAN": 5.24, "HSE06": 5.19, "DD-RSH-CAM": 6.2}, {"member": "HfSiO4 (I4_1/amd)", "note": "It is (0/−2) in each method.", "r²SCAN": 5.43, "HSE06": 5.61, "DD-RSH-CAM": 6.75}, {"member": "SiO2 (P3_221)", "note": "It is (0/−2) in each method.", "r²SCAN": 7.25, "HSE06": 7.33, "DD-RSH-CAM": 9.77}], "agreement": {"margin": 0.05, "all methods": {"on_each_member's_sign": {"agree": 6, "disagree": 0}, "on_each_pair's_order": {"agree": 14, "disagree": 0, "too_close_to_tell": 1}}, "HSE06 against r²SCAN": {"on_each_member's_sign": {"agree": 6, "disagree": 0}, "on_each_pair's_order": {"agree": 14, "disagree": 0, "too_close_to_tell": 1}, "mean_difference": 0.0533, "mean_absolute_difference_as_percent_of_the_mean_size": 1.3, "mean_absolute_difference_in_changes_between_members_as_percent_of_their_mean_size": 7.3}, "DD-RSH-CAM against r²SCAN": {"on_each_member's_sign": {"agree": 6, "disagree": 0}, "on_each_pair's_order": {"agree": 14, "disagree": 0, "too_close_to_tell": 1}, "mean_difference": 1.18, "mean_absolute_difference_as_percent_of_the_mean_size": 22.1, "mean_absolute_difference_in_changes_between_members_as_percent_of_their_mean_size": 66.0}}}, {"quantity": "formation energy from the elements at 0 K, with the Fermi level in mid-gap, in eV", "methods_and_checks": ["The guest comes from its element at 0 K, and any atom that it replaces returns to its own, so no compound limits their chemical potentials. The Fermi level is in the middle of HSE06's gap, and each method has its own lowest charge there. The elements have r²SCAN's structures and magnetic orders in each method, but for weak moments and moves worth under 0.05 eV, and any change that r²SCAN found in a larger supercell is added in each. Unless it's noted otherwise, the r²SCAN and rev-vdW-DF2 values are VASP's, shifted by our DFT code's difference from it on single points in r²SCAN. The HSE06 value comes from the same code and supercells as its levels, with no dispersion forces. The rev-vdW-DF2 value comes from single points in VASP on r²SCAN's structures and spins, at each charge within 0.5 eV of the lowest in r²SCAN. HSE06's and rev-vdW-DF2's formation energies haven't been checked against measurements."], "members": [{"member": "RuSi (P2_13)", "r²SCAN": 3.87, "HSE06": 4.4, "rev-vdW-DF2": 3.57}, {"member": "GeSi3 (P-4m2)", "r²SCAN": 1.62, "HSE06": 1.71, "rev-vdW-DF2": 1.27}, {"member": "GeSi (F-43m)", "r²SCAN": 2.4, "HSE06": 2.45, "rev-vdW-DF2": 1.98}, {"member": "Si (Fd-3m)", "r²SCAN": 1.59, "HSE06": 1.71, "rev-vdW-DF2": 1.34}, {"member": "Si3N4 (P6_3/m)", "note": "It was also given starting structures that our other runs suggested, which other members may have lacked.", "r²SCAN": 5.97, "HSE06": 5.83, "rev-vdW-DF2": 5.19}, {"member": "ZrSiO4 (I4_1/amd)", "r²SCAN": 6.34, "HSE06": 6.16, "rev-vdW-DF2": 5.72}, {"member": "Si3N4 (P31c)", "r²SCAN": 5.86, "HSE06": 5.7, "rev-vdW-DF2": 5.11}, {"member": "Si2ON2 (Cmc2_1)", "r²SCAN": 6.22, "HSE06": 6.02, "rev-vdW-DF2": 5.47}, {"member": "HfSiO4 (I4_1/amd)", "r²SCAN": 6.38, "HSE06": 6.12, "rev-vdW-DF2": 5.71}, {"member": "SiO2 (P3_221)", "r²SCAN": 7.05, "HSE06": 6.67, "rev-vdW-DF2": 6.36}], "agreement": {"margin": 0.1, "all methods": {"on_each_member's_sign": {"agree": 10, "disagree": 0}, "on_each_pair's_order": {"agree": 41, "disagree": 0, "too_close_to_tell": 4}}, "HSE06 against r²SCAN": {"on_each_member's_sign": {"agree": 10, "disagree": 0}, "on_each_pair's_order": {"agree": 42, "disagree": 0, "too_close_to_tell": 3}, "mean_difference": -0.053, "mean_absolute_difference_as_percent_of_the_mean_size": 4.5, "mean_absolute_difference_in_changes_between_members_as_percent_of_their_mean_size": 11.9}, "rev-vdW-DF2 against r²SCAN": {"on_each_member's_sign": {"agree": 10, "disagree": 0}, "on_each_pair's_order": {"agree": 42, "disagree": 0, "too_close_to_tell": 3}, "mean_difference": -0.558, "mean_absolute_difference_as_percent_of_the_mean_size": 11.8, "mean_absolute_difference_in_changes_between_members_as_percent_of_their_mean_size": 9.9}}}]}